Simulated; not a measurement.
{"formula": "ZnTiWO6", "space_group": "P-31c", "property": "refractive index and optical absorption", "method": {"name": "r²SCAN by independent particles, moved to HSE06's gap, without excitons, local fields, phonons or spin–orbit coupling", "program": "dft", "known_error": "In our tests on 54 crystals with direct gaps over 1.2 eV, it missed the refractive index measured below the gap by 3% on average, while Abbe numbers were about a quarter too high, and absorption near the edge was often only half the measured."}, "notes": ["If p, d or f levels of W form a band edge, spin–orbit coupling mixes them, which can brighten a weak or forbidden transition, though not one that parity forbids.", "The onsets share the error of HSE06's gap. In our tests on 35 oxides of early transition metals to which it gave over 4 eV, HSE06's gap was always wider than the measured one, mostly an edge of absorption, by 1.0 eV on average.", "The remaining notes are on the crystal's structure and ground state.", "In a wide-gap oxide of Ti, V, Nb, Ta, Mo or W, the gap in r²SCAN is typically 0 to 15% below the measured edge of absorption, by our tests."], "values": {"refractive_index_at_long_wavelengths": 2.31, "electronic_permittivity": 5.36, "refractive_index_at_589_nm": 2.4, "refractive_index_at_589_nm_by_polarisation": {"across c": 2.47, "along c": 2.27}, "birefringence_at_long_wavelengths": 0.189, "birefringence_at_589_nm": 0.206, "abbe_number": 20, "onset_of_direct_absorption_at_1_per_μm_eV": 4.45, "onset_above_band_gap_eV": 0.35, "onset_of_direct_absorption_at_10_per_μm_eV": 4.58, "direct_absorption_at_589_nm_per_μm": 0, "efficiency_of_an_ideal_solar_cell_0.5_μm_thick_by_direct_absorption_percent": 0.0}, "structure": {"cell": {"a": 5.035, "c": 8.922}, "sites": [["Zn", "2b", 0, 0, 0], ["Ti", "2c", "1/3", "2/3", 0.25], ["W", "2d", "2/3", "1/3", 0.25], ["O", "12i", 0.0058, 0.3555, 0.6335]], "relaxed_in": "r²SCAN", "starting_structure": "a calculated one from the Alexandria database"}, "ground_state": {"method": "r²SCAN", "program": "dft", "energy_above_hull_meV_per_atom": 85, "magnetic_order": "none"}, "notes_on_the_results": {"notes": ["Every transition is moved up by 1.16 eV, which makes the least direct gap 4.30 eV, as in HSE06. The band gap in HSE06 is 4.10 eV, and without phonons nothing is absorbed between the two.", "The transition across r²SCAN's least direct gap, at M, is forbidden or nearly so: its Kane energy 2|p|²/m is under 0.01 eV. The first transition at that point whose mean Kane energy is 1 eV or more lies 0.41 eV higher.", "Up to 11 eV, the mean ε₂, smoothed by 0.1 eV, has peaks of 9.4 at 5.4 eV and 5.4 at 8.1 eV."]}, "run_times": {"this_property": ["HSE06 single point with band energies (18 atoms, 48 k-points, bands at 5 k-points): 28 s on 16 vCPUs (AMD EPYC).", "r²SCAN single point with independent-particle optics (18 atoms, 144 k-points, 141 bands, k·p interpolation between the k-points): 71 s on 4 vCPUs (AMD EPYC).", "r²SCAN single point with independent-particle optics (18 atoms, 144 k-points, 1 k-point for the optics, 47 empty bands): 21 s on 4 vCPUs (AMD EPYC).", "Together these used 14 vCPU-minutes."]}}